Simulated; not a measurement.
{"formula": "Ca4PCl5", "space_group": "C2/m", "property": "band gap", "method": {"name": "HSE06, without phonons or spin–orbit coupling, but for the values that name the coupling", "program": "dft", "known_error": "In our tests on 150 semiconductors to which it gave 1 to 4 eV, HSE06 missed the measured gap by 0.3 eV on average, and was up to about 1 eV too narrow in ionic ones."}, "notes": ["Coordinates of k are in the reciprocal axes of the conventional cell."], "structure": {"cell": {"a": 17.398, "b": 4.083, "c": 7.892, "beta": 107.23}, "sites": [["Ca", "4i", 0.1682, 0, 0.1199], ["Ca", "4i", 0.4976, 0, 0.7549], ["P", "2a", 0, 0, 0], ["Cl", "2c", 0, 0, 0.5], ["Cl", "4i", 0.3312, 0, 0.132], ["Cl", "4i", 0.3303, 0, 0.6511]], "relaxed_in": "r²SCAN+rVV10", "starting_structure": "a calculated one from the Alexandria database"}, "values": {"band_gap_eV": 2.78, "gap_type": "indirect", "valence_top_at": "Γ", "conduction_bottom_at": "zone-boundary point k = (1, 0, 0)", "least_direct_gap_eV": 2.81, "least_direct_gap_at": "zone-boundary point k = (1, 0, 0)", "band_gap_with_spin_orbit_eV": 2.78}, "ground_state": {"method": "r²SCAN+rVV10", "program": "dft", "energy_above_hull_meV_per_atom": 19, "band_gap_eV": 2.19, "magnetic_order": "none"}, "notes_on_the_results": {"notes": ["Spin–orbit coupling doesn't change the gap in r²SCAN on this structure, and so is taken not to change HSE06's."]}, "run_times": {"this_property": ["HSE06 single point with band energies (10 atoms, 36 k-points, bands at 3 k-points): 13 s on 16 vCPUs (AMD EPYC).", "r²SCAN single point, 2 runs (10 atoms): 5 s (36 k-points) and 10 s (160 k-points) on 4 vCPUs (AMD EPYC).", "r²SCAN single point with band energies (10 atoms, 36 k-points, bands at 85 k-points): 16 s on 16 vCPUs (Intel Xeon).", "r²SCAN single point with band energies (10 atoms, 36 k-points, bands at 10 k-points): 8 s on 4 vCPUs (AMD EPYC).", "r²SCAN+SOC single point with band energies (10 atoms, 36 k-points, with a search for the band edges over many further k-points): 12 s on 16 vCPUs (Intel Xeon).", "Together these used 12 vCPU-minutes.", "Of these, the runs added for a study of the band edges with spin–orbit coupling (methods run: r²SCAN, r²SCAN+SOC) used 9.0 vCPU-minutes.", "A calculation may also rest on runs that weren't added for it."]}}